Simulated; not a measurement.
{"formula": "Ce3BeCrS7", "space_group": "P6_3", "property": "surface energy and band edges", "of": {"face": "(1 1 -2 0)", "terminations": ["CeS2, with half a plane of S at 0.31 Å, Ce at 1.32 Å and S at 1.48 Å beneath it as cut", "half a plane of S, with Ce at 0.82 Å, Ce at 1.17 Å, CeS2 at 1.69 Å, 2 S at 1.99 Å, Ce at 2.98 Å and 2 S at 3.20 Å beneath it as cut"]}, "method": {"name": "r²SCAN on a slab", "program": "dft"}, "notes": ["The cut isn't flat, but goes round some atoms.", "The slab's two sides differ, so its energy and stress are their means, and any pair of numbers is in the order of the terminations.", "The slab is bare and stoichiometric. A learned potential (PET-OMat) chose its cut.", "The remaining notes are on the crystal's structure and ground state.", "r²SCAN leaves the 4f electron of trivalent Ce at the Fermi level, which can make an insulator a metal. A partly filled 4f shell has several states in r²SCAN, and a calculation can end in one that is up to 0.1 eV per atom above the lowest.", "Beside the open 4f shell of trivalent Ce, Eu or Yb, the gap in r²SCAN usually opens at the 4f levels, and was 4 to 8 times too narrow in our tests on five oxides.", "r²SCAN can choose the wrong magnetic order, or give one to a crystal that really has none."], "caution": "Some of these results are doubtful; see the notes after them.", "structure": {"cell": {"a": 10.032, "c": 5.989}, "sites": [["Ce", "6c", 0.1442, 0.3905, 0], ["Be", "2b", "1/3", "2/3", 0.4126], ["Cr", "2a", 0, 0, 0.309], ["S", "2b", "1/3", "2/3", 0.7639], ["S", "6c", 0.0829, 0.2185, 0.5622], ["S", "6c", 0.1093, 0.5889, 0.2836]], "relaxed_in": "r²SCAN", "starting_structure": "a calculated one from the Materials Project", "slab": {"atoms": 96, "thickness_A": 20.1, "surface_cell": {"a": 5.99, "b": 17.38, "gamma": 90.0}}}, "values": {"mean_surface_energy_J_per_m2": null, "ionisation_energy_eV": null, "electron_affinity_eV": null}, "ground_state": {"method": "r²SCAN", "program": "dft", "energy_above_hull_meV_per_atom": 23, "magnetic_order": "ferrimagnetic", "kind_of_order_is_decided_in_this_method": false}, "notes_on_the_results": {"notes": ["Those differ slightly, which adds to the error of any difference between the runs, and can by itself fail a check.", "As cut, the slab has an electric field inside, from a polar cut or from charge that passes between its sides, and it wasn't relaxed. Another termination of this face needn't have one. Such a field tilts a slab's levels, and makes its energy depend on its thickness. So its figures are unreliable, and none is given as a value.", "The cut breaks 13.5 Ce–S (2.83 to 3.03 Å) and 1.0 Be–S (2.12 Å) bonds per nm², besides 2.9 Ce–S (3.69 to 3.70 Å) contacts, for the two new faces together.", "The remaining notes are on the crystal's structure and ground state.", "The magnetic order is undecided, since the lowest states are too close to rank with confidence.", "In its magnetic order, a distortion shifts atoms by up to 0.01 Å, which is averaged out in the structure that is given."], "on_the_method": {"known_error": "None applies, since it gives no value."}}, "run_times": {"this_property": ["The learned potential PET-OMat, first guess at the structure, which DFT may not use (24 atoms): 11 s on 4 vCPUs (AMD EPYC).", "The learned potential PET-OMat, screening and relaxations of candidate slabs, 5 runs: from 73 s (at most 96 atoms, 1 face) to 4.8 min (at most 96 atoms, 12 faces) on 16 vCPUs, summing to 13 min.", "r²SCAN single point, 20 runs (spin-polarised): from 81 s (24 atoms, 60 k-points) to 26 min (144 atoms, 9 k-points, cell with vacuum) on 16 vCPUs, summing to 2.7 h.", "r²SCAN single point, 8 runs (spin-polarised): from 9.3 min (48 atoms, 240 k-points) to 71 min (144 atoms, 30 k-points, cell with vacuum) on 32 vCPUs, summing to 4.4 h.", "r²SCAN relaxation in a fixed cell, 9 runs (spin-polarised, cell with vacuum): from 3.8 min (48 atoms, 12 k-points, 8 steps) to 41 min (72 atoms, 8 k-points, 12 steps) on 16 vCPUs, summing to 2.1 h.", "r²SCAN relaxation in a fixed cell, 3 runs (16 k-points, spin-polarised, cell with vacuum): from 17 min (96 atoms, 6 steps) to 83 min (144 atoms, 14 steps) on 32 vCPUs, summing to 2.0 h.", "r²SCAN single point with band energies, 2 runs (30 k-points, bands at 14 k-points, spin-polarised, cell with vacuum): 31 min (120 atoms) and 34 min (144 atoms) on 32 vCPUs (AMD EPYC).", "r²SCAN single point with band energies, 2 runs (bands at 22 k-points, spin-polarised, cell with vacuum): 10 min (72 atoms, 15 k-points) and 14 min (96 atoms, 10 k-points) on 16 vCPUs (AMD EPYC).", "HSE06 single point with band energies, with its SCF unconverged, 2 runs (24 atoms, 16 k-points, bands at 3 k-points, spin-polarised): 2.0 to 2.8 min each on 16 vCPUs (AMD EPYC).", "PBEsol+U single point, with its SCF unconverged, 2 runs (24 atoms, 9 k-points, spin-polarised): 6.6 to 8.8 min each on 4 vCPUs (AMD EPYC).", "PBEsol+U single point (24 atoms, 9 k-points, spin-polarised): 9.2 min on 16 vCPUs (AMD EPYC).", "PBEsol+U single point (24 atoms, 9 k-points, spin-polarised): 37 s on 4 vCPUs (AMD EPYC).", "PBEsol+U search for the lowest filling of the orbitals (24 atoms, 9 k-points, spin-polarised, light settings): 7.9 min on 4 vCPUs (AMD EPYC).", "HSE06 single point with band energies (24 atoms, 16 k-points, bands at 3 k-points, spin-polarised): 22 min on 32 vCPUs (AMD EPYC).", "r²SCAN single point with band energies (24 atoms, 16 k-points, bands at 1 k-point, spin-polarised): 11 min on 4 vCPUs (AMD EPYC).", "r²SCAN single point with band energies (24 atoms, 36 k-points, bands at 1 k-point, spin-polarised): 6.3 min on 16 vCPUs (AMD EPYC).", "HSE06 single point, with its SCF unconverged, 4 runs (72 atoms, spin-polarised, cell with vacuum): from 33 min (3 k-points) to 56 min (4 k-points) on 32 vCPUs (Intel Xeon), summing to 3.0 h.", "HSE06 single point, with its SCF unconverged, 2 runs (48 atoms, 6 k-points, spin-polarised, cell with vacuum): 18 to 25 min each on 16 vCPUs (AMD EPYC).", "r²SCAN relaxation in a fixed cell, with its SCF unconverged, 2 runs (72 atoms, 28 k-points, spin-polarised, cell with vacuum): 2.8 to 4.3 h each on 16 vCPUs (AMD EPYC).", "r²SCAN relaxation in a fixed cell, out of memory (72 atoms, 28 k-points, spin-polarised, cell with vacuum): 6 s on 32 vCPUs (Intel Xeon).", "r²SCAN single point, with its SCF unconverged, 3 runs (spin-polarised): from 15 min (24 atoms, 396 k-points) to 68 min (72 atoms, 36 k-points, cell with vacuum) on 16 vCPUs (AMD EPYC), summing to 98 min.", "r²SCAN single point, 3 runs (spin-polarised): from 25 min (24 atoms, 396 k-points) to 2.2 h (72 atoms, 9 k-points, cell with vacuum) on 32 vCPUs (AMD EPYC), summing to 4.5 h.", "r²SCAN single point (24 atoms, 54 k-points, spin-polarised): 9.3 min on 16 vCPUs (AMD EPYC).", "Together these used 740 vCPU-hours.", "These runs were for 7 cuts of its faces together."]}}